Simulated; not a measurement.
{"formula": "Li5NCl2", "space_group": "R-3m", "property": "large polarons", "method": {"name": "r²SCAN, by Fröhlich's model and Feynman's solution of it, from the band masses, the Born charges and the vibrations at Γ", "program": "dft", "known_error": "In our tests on six simple semiconductors and halides, the electrons' coupling lay within 20% of the value that follows from measurements in five (listed by Devreese, arXiv:cond-mat/0004497) and was half of it in CuCl (whose measured phonon we took from memory), and holes, edges of d or f bands and compounds of Pb, Bi or Po weren't tested."}, "notes": ["Masses are in electron masses, at the polar phonons' energy from each band edge, and α is the Fröhlich coupling. The model leaves out short-range forces, which can trap a carrier whatever its α.", "Here k is in the reciprocal vectors of the cell that is given.", "The remaining notes are on the crystal's structure and ground state.", "The gap in r²SCAN is typically 20 to 30% too narrow, by our tests."], "caution": "Some of these results are doubtful; see the notes after them.", "structure": {"cell": {"a": 3.623, "c": 28.568}, "sites": [["Li", "3a", 0, 0, 0], ["Li", "6c", 0, 0, 0.1741], ["Li", "6c", 0, 0, 0.4333], ["N", "3b", 0, 0, 0.5], ["Cl", "6c", 0, 0, 0.2817]], "relaxed_in": "r²SCAN", "starting_structure": "a calculated one from the Materials Project"}, "values": {"electron_frohlich_coupling": 2.15, "electron_polaron_binding_meV": 120, "electron_polaron_mass_m_e": 0.72, "hole_frohlich_coupling": 4.4, "hole_polaron_binding_meV": 247, "hole_polaron_mass_m_e": null, "mean_longitudinal_polar_phonon_meV": 54}, "ground_state": {"method": "r²SCAN", "program": "dft", "energy_above_hull_meV_per_atom": 0, "magnetic_order": "none"}, "notes_on_the_results": {"notes": ["ε∞ is 3.38 and ε₀ is 9.77, and 1/ε∞ − 1/ε₀, as a mean over directions, is 0.193. The longitudinal polar modes that screen most lie between 28 and 84 meV. One mean stands for them only roughly.", "Electrons, at the zone-boundary point k = (0.5, 0, 0.5): the conductivity mass is 0.47, and α uses ⟨√m⟩² = 0.48. Summed over the polar modes, α is 2.15, and with a mean phonon of 54 meV the length √(ħ/2mω) is 12.1 Å. The polaron is bound by 120 meV, and its mass is 0.72. Another valley at Γ, 0.12 eV further from the gap, is left out.", "Holes, at the zone-boundary point k = (0, 0, 1.5): the conductivity mass is 1.7, and α uses ⟨√m⟩² = 2.0, over 2 bands. Summed over the polar modes, α is 4.40, and with a mean phonon of 53 meV the length √(ħ/2mω) is 6.0 Å. The polaron is bound by 247 meV, and its mass is 14. With the band's anisotropy, the coupling is taken to add to the polaron's mass as α = 6.28 would in a round band. The bands' mixing, which is left out, would make the polaron heavier. By direction and band, the masses run from about 0.62 to 52 or more, so one mass stands for them only roughly. The polaron's mass counts as no value, since at so strong a coupling it rises steeply with any error in α, and the carrier may trap itself."]}, "run_times": {"this_property": ["r²SCAN DFPT Γ-point phonons, permittivity and Born charges with their ground state (8 atoms, 169 k-points, further k-points of its own for the field's response): 11 s on 16 vCPUs (AMD EPYC).", "r²SCAN single point with band energies, 4 runs (8 atoms, 100 k-points): from 5 s (bands at 3 k-points) to 8 s (bands at 98 k-points) on 4 vCPUs (AMD EPYC), summing to 24 s.", "Together these used 4.5 vCPU-minutes."]}}